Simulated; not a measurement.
{"formula": "C6H4N10S2Zn", "space_group": "C2/c", "property": "spin–orbit splittings at the band edges", "method": {"name": "r²SCAN with spin–orbit coupling", "program": "dft", "known_error": "In our tests on 11 semiconductors with no atom heavier than tellurium, r²SCAN's split-off energies were typically 5% under the measured ones (in Carrier and Wei, arXiv:cond-mat/0403409), while its gaps are usually too narrow, and its spin splittings have had only one test against measurement (Sakano et al., arXiv:1205.3005)."}, "notes": ["The bands, and so the gap, were made self-consistent with spin–orbit coupling, with no atom moved.", "The crystal has an inversion, which with time reversal keeps every level twofold, so no band's spins are split.", "Coordinates of k are in the reciprocal axes of the conventional cell.", "The remaining notes are on the crystal's structure and ground state.", "The gap in r²SCAN+rVV10 is typically 20 to 30% too narrow, by our tests."], "values": {"r²SCAN_gap_without_the_coupling_eV": 1.51, "r²SCAN_gap_with_the_coupling_eV": 1.51, "valence_top_at": "near k = (0.04, 0.46, −0.04)", "conduction_bottom_at": "zone-boundary point k = (1, 0, 0)", "valence_spin_splitting_meV": 0, "valence_spin_splitting_coefficient_α_eV_Å": 0, "conduction_spin_splitting_meV": 0, "conduction_spin_splitting_coefficient_α_eV_Å": 0}, "structure": {"cell": {"a": 11.827, "b": 5.728, "c": 17.767, "beta": 106.96}, "sites": [["Zn", "4e", 0, 0.2337, 0.25], ["C", "8f", 0.0428, 0.0763, 0.6201], ["C", "8f", 0.1518, 0.5098, 0.8852], ["C", "8f", 0.2268, 0.2239, 0.8329], ["N", "8f", 0.0213, 0.0634, 0.1627], ["N", "8f", 0.126, 0.4579, 0.3094], ["N", "8f", 0.1735, 0.3625, 0.7758], ["N", "8f", 0.2158, 0.3089, 0.9027], ["N", "8f", 0.2403, 0.3061, 0.0274], ["H", "8f", 0.1265, 0.3807, 0.4269], ["H", "8f", 0.2255, 0.4346, 0.1711], ["S", "8f", 0.0701, 0.2688, 0.5619]], "relaxed_in": "r²SCAN+rVV10", "starting_structure": "a measured one from the Crystallography Open Database"}, "ground_state": {"method": "r²SCAN+rVV10", "program": "dft", "energy_above_hull_meV_per_atom": 388, "magnetic_order": "none"}, "notes_on_the_results": {"notes": ["Without the coupling, neither edge is a threefold level that lies clear of the other bands, so no split-off energy is given."]}, "run_times": {"this_property": ["r²SCAN single point (46 atoms, 15 k-points): 19 s on 4 vCPUs (AMD EPYC).", "r²SCAN single point (46 atoms, 80 k-points): 17 s on 16 vCPUs (AMD EPYC).", "r²SCAN single point with band energies, 3 runs (46 atoms, 15 k-points): from 12 s (bands at 26 k-points) to 18 s (bands at 58 k-points) on 16 vCPUs (AMD EPYC), summing to 47 s.", "r²SCAN+SOC single point with band energies (46 atoms, 15 k-points, with a search for the band edges over many further k-points): 33 s on 16 vCPUs (AMD EPYC).", "Together these used 27 vCPU-minutes."]}}